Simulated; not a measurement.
{"formula": "MgWO4", "space_group": "P2/c", "property": "core-level shift in X-ray photoemission", "of": {"line": "O 1s", "reference": "IrO₂, in space group 136"}, "method": {"name": "r²SCAN without spin–orbit coupling, with a core electron taken out of one atom in a supercell of 48 atoms, and the valence electrons relaxed (ΔSCF). Our own script subtracts the reference crystal's result", "program": "VASP 6.6.1, with our DFT code and pydefect 0.10.1 for a charged supercell's images", "known_error": "In our tests on 16 lines of oxides with a gap, 11 shifts were 0.4 to 1.5 eV above the measured ones, by 1.1 on average, and the others, which were Ti's and those of the narrow-gap Bi₂O₂Se, were up to 0.8 below them."}, "notes": ["The hole leaves the supercell charged. The screening part includes a correction of +0.63 eV for its periodic images, with the electrons' permittivity of 3.7 to 4.6 that our DFT code gives in r²SCAN.", "Counted from the valence band's top, as the known error's measurements of such crystals are too, a shift tells as much of that top as of the atom's charge. Counted from the Fermi level, as most spectra are, the line would lie higher by up to that top's real distance from the conduction band. The top is r²SCAN's, whose error differs between kinds of state, so a small shift between two crystals with unlike tops may be the functional's.", "The sites of O are numbered as the structure lists them, and a value without a site is the mean over its atoms.", "A positive shift is a higher binding energy than the reference's. The initial-state part is from the level's depth in the ground state, and the screening part is positive where the hole is screened less well than in the reference. Satellites, vibrations and surfaces are left out.", "The level's depth is from the crystal's own cell, and the screening part from two runs of the supercell with the same settings, with the hole and without. There the hole's atom is a species of its own, and the others may have softer PAW files.", "The reference was calculated at its measured structure.", "The remaining notes are on the crystal's structure and ground state.", "In a wide-gap oxide of Ti, V, Nb, Ta, Mo or W, the gap in r²SCAN is typically 0 to 15% below the measured edge of absorption, by our tests."], "caution": "The crystal's structure or ground state is in some doubt; see the notes after the results.", "structure": {"cell": {"a": 4.685, "b": 5.687, "c": 4.923, "beta": 90.5}, "sites": [["Mg", "2e", 0, 0.1712, 0.25], ["W", "2f", 0.5, 0.6827, 0.25], ["O", "4g", 0.243, 0.1229, 0.5995], ["O", "4g", 0.284, 0.3925, 0.0634]], "relaxed_in": "r²SCAN", "starting_structure": "a measured one from the Crystallography Open Database"}, "values": {"binding_energy_from_the_valence_band_top_eV": 528.1, "binding_energy_shift_eV": -1.9, "initial_state_part_eV": -3.47, "screening_part_eV": 1.57, "binding_energy_from_the_valence_band_top_by_site_eV": {"O1": 528.25, "O2": 527.95}, "binding_energy_shift_by_site_eV": {"O1": -1.75, "O2": -2.05}, "initial_state_part_by_site_eV": {"O1": -3.33, "O2": -3.62}, "screening_part_by_site_eV": {"O1": 1.57, "O2": 1.57}, "counted_from": "the valence band's top", "reference_counted_from": "the Fermi level"}, "ground_state": {"method": "r²SCAN", "program": "our DFT code", "energy_above_hull_meV_per_atom": 0, "magnetic_order": "none"}, "notes_on_the_results": {"notes": ["The remaining notes are on the crystal's structure and ground state.", "Only estimates put some other structures of this formula higher, so one may still be lower. They rest partly on a stored DFT result in our DFT code's r²SCAN, and partly on a structure that a learned potential relaxed, and DFT didn't."]}, "run_times": {"this_property": ["Our DFT code, r²SCAN DFPT permittivity and Born charges with their ground state (12 atoms, 72 k-points, 288-point k-mesh for the field's response in a reduced basis): 76 s on 16 vCPUs (Intel Xeon).", "pydefect, image-charge correction: 2 s on 4 vCPUs (AMD EPYC).", "Its runs, timed or not, include those on its reference."]}}